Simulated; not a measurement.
{"formula": "Mn6FePt", "space_group": "P4/mmm", "property": "Bader charges", "method": {"name": "r²SCAN, with Bader's analysis of the density", "program": "our DFT code", "known_error": "In our tests on over 100 crystals, our DFT code's and VASP's mean charges of an element differed by 0.01 e in the median, and by about 0.3 e at most, in perchlorates, where our DFT code's match a calculation with all the electrons."}, "notes": ["Sites are numbered by element in the order of the structure's list, and are given only where an element's atoms differ by 0.05 e or more.", "A Bader charge is not an oxidation state: in a salt it's usually smaller, and in an alloy it also counts how the atoms share the space.", "Our own script averages the atoms' charges, and gives any maximum of the density on a bond between two like atoms of a non-metal or metalloid to those atoms.", "Electrons between the atoms, as in an electride, count as an atom's unless the density has a maximum there.", "The values leave out spin–orbit coupling.", "The remaining notes are on the crystal's structure and ground state.", "r²SCAN puts the magnetic metals Cr, Fe and Co too low in energy beside many of their compounds, so one that has been made can seem unstable, most of all where that element is among its competing phases.", "r²SCAN can give a metal moments that are too large, or that the real one lacks, and can choose the wrong order.", "r²SCAN's large moments on Mn made several metals' volumes over 5% too large in our tests."], "caution": "The crystal's structure or ground state is in some doubt; see the notes after the results.", "structure": {"cell": {"a": 3.744, "c": 8.001}, "sites": [["Mn", "1a", 0, 0, 0], ["Mn", "1b", 0, 0, 0.5], ["Mn", "4i", 0, 0.5, 0.2486], ["Fe", "1c", 0.5, 0.5, 0], ["Pt", "1d", 0.5, 0.5, 0.5]], "relaxed_in": "r²SCAN", "starting_structure": "a calculated one from the Alexandria database"}, "values": {"mean_charges_e": {"Mn": 0.32, "Fe": -0.32, "Pt": -1.6}, "charges_of_unlike_sites_e": {"Mn1": 0.14, "Mn2": 0.61, "Mn3": 0.29}, "mean_basin_volumes_Å3": {"Mn": 12.7, "Fe": 14.6, "Pt": 21.3}}, "ground_state": {"method": "r²SCAN", "program": "our DFT code", "energy_above_hull_meV_per_atom": 45, "magnetic_order": "ferrimagnetic", "kind_of_order_is_decided_in_this_method": false}, "notes_on_the_results": {"notes": ["The remaining notes are on the crystal's structure and ground state.", "The magnetic order is undecided, since the lowest states are too close to rank with confidence.", "A non-collinear magnetic order, of which none was calculated, is likely to be lower."]}, "run_times": {"this_property": ["Our DFT code, r²SCAN single point with Bader charges (8 atoms, 800 k-points, spin-polarised): 2.7 min on 4 vCPUs (AMD EPYC)."]}}